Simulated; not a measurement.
{"formula": "KCu2NbSe4", "space_group": "Ama2", "property": "point defect", "of": {"defect": "Nb on Cu's site", "site": ["Cu", "4b", 0.25, 0.3929, 0.2453]}, "method": {"name": "r²SCAN+rVV10 supercell at one k-point, searched from several starting structures in PBEsol, corrected for its size, and set against HSE06's band edges", "program": "VASP 6.6.1, with our DFT code for the band edges and the permittivity, and pydefect 0.10.1 for the correction"}, "notes": ["Charges from +4 to −2 were calculated, in a supercell of 48 atoms whose images lie 9.5 Å apart. There, at one mean-value k-point, away from Γ, VASP relaxed 28 defect structures with PBEsol, and then, with r²SCAN+rVV10, the best at each charge that the defect held. A relaxation stops, often at its first step in the second functional, once it is predicted to gain under 4 meV more in the first or 8 meV in the second, and that gain is counted. One that runs out of steps may have up to 50 meV left. The size correction (after Kumagai and Oba) uses a static permittivity of 8.4 to 14.1 by axis. Of two sites it is on the one that is lowest at a charge of +4, by 0.11 eV in PBEsol. Its other charges were started only there, and on another site its levels may differ.", "The remaining notes are on the crystal's structure and ground state.", "r²SCAN+rVV10 puts Cu's and Ag's filled d levels too high, so such a compound's gap is typically 0.6 to 1.1 eV too narrow, and can close."], "caution": "Some of these results are doubtful; see the notes after them.", "structure": {"cell": {"a": 7.62, "b": 18.814, "c": 5.639}, "sites": [["K", "4b", 0.25, 0.1822, 0], ["Cu", "4a", 0, 0, 0.2634], ["Cu", "4b", 0.25, 0.3929, 0.2453], ["Nb", "4b", 0.25, 0.3895, 0.7454], ["Se", "4b", 0.25, 0.2868, 0.4904], ["Se", "4b", 0.25, 0.4972, 0.4972], ["Se", "8c", 0.0089, 0.1076, 0.4964]], "relaxed_in": "r²SCAN+rVV10", "starting_structure": "a measured one from the Crystallography Open Database"}, "values": {"host_band_gap_eV": 2.21, "stable_charges": [2, 1, 0, -1], "transition_levels": [{"charges": "+2/+1", "above_valence_band_eV": 0.17, "below_conduction_band_eV": 2.04}, {"charges": "+1/0", "above_valence_band_eV": 0.95, "below_conduction_band_eV": 1.26}, {"charges": "0/-1", "above_valence_band_eV": 1.81, "below_conduction_band_eV": 0.4}], "formation_energy_with_fermi_level_at_valence_band_top_eV": {"+2": 1.38, "+1": 1.55, "0": 2.51, "-1": 4.32}, "formation_energy_with_fermi_level_in_mid_gap_eV": 2.51, "growth_for_these_energies": {"favours_the_defect": "most", "chemical_potentials_from_elements_at_0_K_eV": {"Nb": -1.76, "Cu": 0.0}, "in_equilibrium_with": ["elemental Cu", "solid KNb₂Se₄ (structure by analogy)"]}, "opposite_growth": {"chemical_potentials_from_elements_at_0_K_eV": {"Nb": -3.4, "Cu": -0.35}, "in_equilibrium_with": ["solid CuSe₂ from the Materials Project", "solid KCu₂Se₂ from the Materials Project"], "adds_to_formation_energy_eV": 1.29}, "unpaired_electrons": {"+2": 0, "+1": 1, "0": 0, "-1": 1}, "capture_of_a_carrier": {"charge_before": 1, "captures": "electron", "zero_phonon_line_eV": 1.26, "relaxation_energy_eV": 0.15, "mean_phonon_energy_meV": null, "huang_rhys_factor": null, "classical_barrier_to_nonradiative_capture_eV": null, "emission_peak_if_radiative_eV": 1.11, "emission_width_at_300_K_eV": 0.2}}, "ground_state": {"method": "r²SCAN+rVV10", "program": "our DFT code", "energy_above_hull_meV_per_atom": 0, "magnetic_order": "none"}, "notes_on_the_results": {"notes": ["Aligned by the mean electrostatic potential, HSE06's valence-band top lies 0.42 eV below r²SCAN+rVV10's, and its conduction-band bottom 0.21 eV above r²SCAN+rVV10's, whose gap is 1.59 eV with the supercell's settings. Unless it is said below, a deep level stays put while those edges move, so its depth changes by that edge's shift.", "At a charge of +2, it has 4 Se at 2.49 to 2.53 Å and 2 Nb at 2.90 Å, where Cu had 4 Se at 2.42 Å and 2 Nb at 2.82 Å. At a charge of +1, with one unpaired electron and 83% of the atoms' spin on three Nb, it has 4 Se at 2.49 to 2.53 Å and 2 Nb at 2.91 Å, where Cu had 4 Se at 2.42 Å and 2 Nb at 2.82 Å. At a charge of 0, it has 4 Se at 2.49 to 2.54 Å and 2 Nb at 2.91 to 2.94 Å, where Cu had 4 Se at 2.42 Å and 2 Nb at 2.82 Å, and lies 0.3 Å off the site. At a charge of −1, with one unpaired electron and 53% of the atoms' spin on one Nb, it has 4 Se at 2.52 Å and 2 Nb at 2.93 Å, where Cu had 4 Se at 2.42 Å and 2 Nb at 2.82 Å.", "At a charge of +1 the defect can capture an electron from the conduction-band bottom, which frees 1.26 eV. The atoms then move, by 4.2 amu^½ Å in mass-weighted distance, and give 0.15 eV to phonons, so the emission peaks at 1.11 eV. Of that relaxation, 0.11 eV is the correction for the cell's size, mostly for the ions' polarisation beyond it. The motion and its forces are only those within the cell. They relax too little within the cell for the phonons' energy to be told from noise, but by a classical estimate the band is 0.20 eV wide at half its height at 300 K. As it came, that energy is 21 meV, for a Huang–Rhys factor of 6.9, which is only for information. The two states' parabolas cross 2.1 eV up, which is the classical barrier to capture without light. Any error in HSE06's gap passes into these energies. This isn't the light of a transition within Nb's own d or f shells, which wasn't calculated. With so little relaxation the barrier can't be told from noise either. In our tests in GaN, this method's emission peaks were 0.15 to 0.9 eV too low.", "Where Nb has a partly filled d or f shell, its levels are less sure, since r²SCAN misplaces such a shell. That near the valence-band top, and at so high a charge, (+2/+1) may not lie in the gap at all, given the error of the correction for the cell's size.", "These numbers aren't settled, and are only for information. With the Fermi level at the valence-band top, the formation energy came out at 7.11 eV at a charge of −2.", "The level (+2/+1) lies inside r²SCAN's own valence band, and would leave the gap if it moved with that edge to HSE06's. Each charge's spin was chosen at a k-point that splits degenerate levels, and in PBEsol unless another came close there, so a higher one may be the true one. Only the nearest neighbours are listed, so longer bonds may be left out."], "on_the_method": {"known_error": "This sort of defect wasn't checked systematically, but donors' levels deeper than 0.1 eV were 0.4 eV from measured ones on average, and anion vacancies' 0.6 eV; formation energies were 0.5 eV off for Schottky and Frenkel pairs, nearly all in halides, and a like calculation of neutral oxygen vacancies was 0.8 eV off."}}, "run_times": {"this_property": ["Our DFT code, r²SCAN single point, 2 runs (16 atoms): 21 s (24 k-points) and 43 s (120 k-points) on 4 vCPUs (AMD EPYC).", "Our DFT code, r²SCAN single point with band energies (16 atoms, 24 k-points, bands at 50 k-points): 20 s on 16 vCPUs (AMD EPYC).", "Our DFT code, r²SCAN single point with band energies (16 atoms, 24 k-points, bands at 18 k-points): 38 s on 4 vCPUs (AMD EPYC).", "Our DFT code, HSE06 single point with band energies (16 atoms, 36 k-points, bands at 3 k-points): 4.2 min on 16 vCPUs (AMD EPYC).", "Our DFT code, r²SCAN single point with band energies (16 atoms, 48 k-points, bands at 4 k-points): 33 s on 4 vCPUs (Intel Xeon).", "Our DFT code, r²SCAN DFPT Γ-point phonons, permittivity and Born charges with their ground state (16 atoms, 48 k-points, further k-points of its own for the field's response): 1.9 min on 16 vCPUs (AMD EPYC).", "Our DFT code, r²SCAN DFPT Γ-point phonons with their ground state (16 atoms, 162 k-points): 2.4 min on 16 vCPUs (AMD EPYC).", "pydefect, finite-size charge corrections, 27 runs: 2 to 4 s each on 4 vCPUs (AMD EPYC), summing to 84 s.", "Its runs, timed or not, include those on the perfect crystal, and any on an element, but not those behind its hull of competing phases."]}}